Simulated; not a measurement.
{"formula": "PtAg4", "space_group": "R-3m", "property": "orbital make-up of the electronic states", "method": {"name": "r²SCAN, with Löwdin's projections of the states", "program": "our DFT code", "known_error": "In our tests on 61 crystals, our DFT code and VASP agreed within 0.05 eV on a centre and 1 point on a share nine times in ten, but another choice of orbitals often changes a share by 10 to 60% of itself, and typically moves a centre by 0.1 eV, or by 0.3 for an early metal's d and 0.7 for a metal's p."}, "notes": ["Our DFT code projects the states on free atoms' orbitals, made orthogonal by Löwdin's method, and our own script averages over energy, so counts and shares are approximate.", "A shell's centre is the mean energy of the middle 80% of its filled states, over all its element's atoms, and its marks are the means around their 10% and 90% points. Its count includes its share of the bonds, so a formally empty shell has one too.", "Energies are from the Fermi level, and states are counted down to −12 eV. A shell may have gaps between its marks, so its centre is a mean and needn't be a level. Weight in a distant band can pull a mark far out, and the centre too.", "Densities of states are of both spins, and are converged to about 5%, except beside narrow peaks and in dips. Those at the Fermi level are averaged over about 0.1 eV, so beside a steep edge they take in its tail.", "These states are calculated without spin–orbit coupling, which would split Pt 5d."], "caution": "Some of these results are doubtful; see the notes after them.", "values": {"filled_shells": {"Pt 5d": {"electrons_per_atom": 9.1, "centre_eV": -2.76, "lower_mark_eV": -5.4, "upper_mark_eV": -1.0}, "Ag 4d": {"electrons_per_atom": 9.9, "centre_eV": -4.74, "lower_mark_eV": -6.2, "upper_mark_eV": -3.2}}, "states_at_the_fermi_level_per_eV_per_atom": 0.31, "mean_states_per_eV_per_atom_in_ranges_from_the_fermi_level": {"−1.5 to 0 eV": 0.51, "−0.3 to 0 eV": 0.31, "0 to 0.3 eV": 0.31, "0 to 1.5 eV": 0.29}, "shares_at_the_fermi_level_percent": {"Pt 5d": 37, "Ag 4d": 10, "the rest": 53}, "states_at_the_fermi_level_per_eV_per_atom_of_its_element": {"Pt 5d": 0.58, "Ag 4d": 0.04}}, "structure": {"cell": {"a": 2.847, "c": 35.611}, "sites": [["Pt", "3a", 0, 0, 0], ["Ag", "6c", 0, 0, 0.2006], ["Ag", "6c", 0, 0, 0.399]], "relaxed_in": "r²SCAN", "starting_structure": "a calculated one from the Alexandria database"}, "ground_state": {"method": "r²SCAN", "program": "our DFT code", "energy_above_hull_meV_per_atom": 7, "magnetic_order": "none"}, "notes_on_the_results": {"notes": ["Within 1.5 eV of the Fermi level the density of states, per eV and atom and averaged over about 0.1 eV, is highest (0.91) at −1.30 eV. Within 1.5 eV of the Fermi level it is lowest (0.27) at the upper end of that range.", "The rest of the states lies in shells that aren't named, such as most elements' outer s, or in no orbital, as between the atoms. At the Fermi level it is so large that the named shells are a poor description. Most metals' empty p shells aren't projected on, so their neighbours' counts and shares take in part of that weight."]}, "run_times": {"this_property": ["Our DFT code, r²SCAN single point with density of states (5 atoms, 14×14×14 k-mesh, 27×27×27 k-mesh for the density of states): 29 s on 16 vCPUs (AMD EPYC)."]}}